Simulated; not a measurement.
{"formula": "K4NaPa3Se8", "space_group": "R-3m", "property": "plasma frequency and Fermi velocity", "method": {"name": "r²SCAN+rVV10", "program": "The DFT code and BoltzTraP2 26.3.1", "known_error": "In our tests on 28 metals, its plasma frequencies missed the measured ones by 13% in the median and were mostly too high, most of all in the magnets Fe and FeSn, at 1.7 and 2.6 times the measured."}, "notes": ["BoltzTraP2 interpolated the bands from 146 irreducible k-points. The sums over the Fermi surface are at 300 K, without spin–orbit coupling. The plasma frequency is Drude's, unscreened. All electrons are taken to have one mean free path λ, which isn't calculated. Correlations that make electrons heavier are left out.", "In reality an actinide's 5f bands are much changed by spin–orbit coupling and by correlation, which are left out, so these figures are only a rough guide wherever those bands reach the Fermi level.", "These are the figures of the magnetic order that is given, and can change much with that order.", "The remaining notes are on the crystal's structure and ground state.", "Few compounds of Pa have been made, so a missing competing phase is likelier than usual.", "A partly filled 5f shell has several states in r²SCAN, and a calculation can end in one that is up to 0.1 eV per atom above the lowest, with another gap and another ranking of the magnetic orders.", "r²SCAN puts the filled 5f levels of protactinium too high and the empty ones too low, which can close a gap, and then makes its magnetic order unreliable.", "r²SCAN+rVV10 can give a metal moments that are too large, or that the real one lacks, and can choose the wrong order."], "caution": "The crystal's structure or ground state is in some doubt; see the notes after the results.", "values": {"plasma_frequency_eV": 0.81, "rms_fermi_velocity_1e5_m_per_s": 1.35, "resistivity_times_mean_free_path_1e-16_ohm_m2": 109, "lowest_plasma_frequency_eV": 0.31, "highest_plasma_frequency_eV": 0.96, "resistivity_times_mean_free_path_along_best_axis_1e-16_ohm_m2": 76.1, "resistivity_times_mean_free_path_along_worst_axis_1e-16_ohm_m2": 765, "spin_polarisation_of_current_percent": 100}, "structure": {"cell": {"a": 8.469, "c": 22.789}, "sites": [["K", "3a", 0, 0, 0], ["K", "9e", 0.5, 0, 0], ["Na", "3b", 0, 0, 0.5], ["Pa", "9d", 0.5, 0, 0.5], ["Se", "6c", 0, 0, 0.2377], ["Se", "18h", 0.1605, 0.8395, 0.0966]], "relaxed_in": "r²SCAN+rVV10", "starting_structure": "a calculated one from the Alexandria database"}, "ground_state": {"method": "r²SCAN+rVV10", "program": "dft", "energy_above_hull_meV_per_atom": 25, "magnetic_order": "ferromagnetic", "kind_of_order_is_decided_in_this_method": false}, "notes_on_the_results": {"notes": ["The plasma frequency is 0.96 eV in the ab plane and 0.31 along c, with a root mean square of 0.81.", "The resistivity times λ is 76.1 × 10⁻¹⁶ Ω m² in the ab plane and 765 along c, with a harmonic mean of 109.", "The mean plasma frequency is 0.81 eV for the majority spin and 0.00 eV for the minority spin, which add in squares. In these sums the two spins have 0.41 and 0.00 states per eV and atom. With one relaxation time, the current's spin polarisation is 100%, in favour of the majority spin.", "The remaining notes are on the crystal's structure and ground state.", "The ground state's moments on protactinium are the spins alone, without the orbital moments that spin–orbit coupling brings. The real moments on protactinium, and their order, may be quite different, or they may vanish.", "The magnetic order is undecided, since the lowest states are too close to rank with confidence."]}, "run_times": {"this_property": ["r²SCAN+rVV10 single point with band energies, 5 runs (16 atoms, 8×8×8 k-mesh, spin-polarised): from 81 s (bands at 55 k-points) to 3.8 min (bands at 320 k-points) on 16 vCPUs (Intel Xeon), summing to 13 min.", "BoltzTraP2, band interpolation and Boltzmann transport, 3 runs (16 atoms): from 2 s (7 bands, 55 irreducible k-points) to 4 s (7 bands, 146 irreducible k-points) on 4 vCPUs (AMD EPYC), summing to 9 s.", "Together these used 3.5 vCPU-hours."]}}